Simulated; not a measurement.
{"series": "Ti(C2H4)F3* → TiF3* + C2H4*, on the clean faces of conductors", "what_changes": "the face", "about": "These values are gathered from the members' own records, and the series may have further members that aren't given here. A pair of members is compared in the methods that have both. The methods disagree on it if two put it in opposite orders, each by more than any stated margin, and it's otherwise too close to tell if one is within that margin. Signs are counted likewise. A percentage is null where the mean size is within the margin. Agreement between methods doesn't show that they're right.", "quantities": [{"quantity": "the reaction's energy, in eV", "methods_and_checks": ["Plane-wave PAW DFT. rev-vdW-DF2 made the structures and vibrations, from starts that learned potentials proposed, and r²SCAN+rVV10, optB88-vdW and RPBE are single points on those structures. optB88-vdW is close kin to rev-vdW-DF2, so their agreement shows little, and RPBE has no dispersion, so it binds large fragments too weakly. A star marks what is adsorbed. Each fragment is alone in its cell on a clean face, where a film that grows is crowded and rough. Energies are electronic, with no zero-point energy unless they say so. Against 9 binding energies of H, O and small molecules on Ru, Rh and Ir, derived from measurements, the mean absolute error was 0.33 eV (29% of the mean size) in rev-vdW-DF2, 0.49 (43%) in r²SCAN+rVV10, 0.33 (29%) in optB88-vdW and 0.29 (25%) in RPBE. In rev-vdW-DF2, all of them were too strong. RPBE's error is mostly that of NH₃ and two alkanes, which it binds too weakly or not at all. In rev-vdW-DF2, 7 differences between them of over 0.2 eV (0.61 on average) were 25% off, and 100% had the right sign. So rev-vdW-DF2 missed our pass mark (0.2 eV and 25%, with differences under 50% off and 85% right in sign). Trends between faces are barely tested. No measured case had a halogen, a precursor or a large ligand, or was on Mo or a compound. In all 26 whole reactions that were checked against tabulated enthalpies (of metal halides, carbonyls and RuO₄), all four methods put the way from the gaseous precursor to the film too far uphill, by a mean 1.6 to 1.9 eV a molecule (47% to 57% of the mean size). Their spread doesn't show this error, and how it's shared among the steps is unknown."], "members": [{"member": "Al₃Ti(110)", "note": "TiF3* has a moment in r²SCAN+rVV10 that differs from rev-vdW-DF2's by over 2 μB, so that energy may include the slab's own magnetism.", "rev-vdW-DF2": 0.71, "r²SCAN+rVV10": 0.7, "optB88-vdW": 0.7, "RPBE": 0.69}, {"member": "γ-TiAl(110)", "note": "TiF3* has a moment, but r²SCAN+rVV10 would make the whole slab a magnet. So that method ran without spin, and its energy includes rev-vdW-DF2's change with spin, of -0.01 eV. TiF3* has a moment in RPBE that differs from rev-vdW-DF2's by over 2 μB, so that energy may include the slab's own magnetism.", "rev-vdW-DF2": 0.7, "r²SCAN+rVV10": 0.74, "optB88-vdW": 0.79, "RPBE": 0.85}], "agreement": {"margin": 0.05, "all methods but RPBE": {"on_each_member's_sign": {"agree": 2, "disagree": 0}, "on_each_pair's_order": {"agree": 0, "disagree": 0, "too_close_to_tell": 1}}, "all methods": {"on_each_member's_sign": {"agree": 2, "disagree": 0}, "on_each_pair's_order": {"agree": 0, "disagree": 0, "too_close_to_tell": 1}}, "r²SCAN+rVV10 against rev-vdW-DF2": {"on_each_member's_sign": {"agree": 2, "disagree": 0}, "on_each_pair's_order": {"agree": 0, "disagree": 0, "too_close_to_tell": 1}, "mean_difference": 0.015, "mean_absolute_difference_as_percent_of_the_mean_size": 3.5, "mean_absolute_difference_in_changes_between_members_as_percent_of_their_mean_size": null}, "optB88-vdW against rev-vdW-DF2": {"on_each_member's_sign": {"agree": 2, "disagree": 0}, "on_each_pair's_order": {"agree": 0, "disagree": 0, "too_close_to_tell": 1}, "mean_difference": 0.04, "mean_absolute_difference_as_percent_of_the_mean_size": 7.1, "mean_absolute_difference_in_changes_between_members_as_percent_of_their_mean_size": null}, "RPBE against rev-vdW-DF2": {"on_each_member's_sign": {"agree": 2, "disagree": 0}, "on_each_pair's_order": {"agree": 0, "disagree": 0, "too_close_to_tell": 1}, "mean_difference": 0.065, "mean_absolute_difference_as_percent_of_the_mean_size": 12.1, "mean_absolute_difference_in_changes_between_members_as_percent_of_their_mean_size": null}}}, {"quantity": "the barrier, as the rise from the reactants to the highest of them, the top and the products, in eV", "methods_and_checks": ["Plane-wave PAW DFT. rev-vdW-DF2 made the structures and vibrations, from starts that learned potentials proposed, and r²SCAN+rVV10, optB88-vdW and RPBE are single points on those structures. optB88-vdW is close kin to rev-vdW-DF2, so their agreement shows little, and RPBE has no dispersion, so it binds large fragments too weakly. A star marks what is adsorbed. Each fragment is alone in its cell on a clean face, where a film that grows is crowded and rough. Energies are electronic, with no zero-point energy unless they say so. Against 15 barriers of small molecules on Ru, Rh, Ir and NiAl, derived from measurements (three are those of functionals that match molecular beams, one of them RPBE), the mean absolute error was 0.41 eV (46% of the mean size) in rev-vdW-DF2, 0.50 (55%) in r²SCAN+rVV10, 0.35 (39%) in optB88-vdW and 0.16 (18%) in RPBE. On average rev-vdW-DF2 put the 7 from the gas 0.56 eV (77%) too low, the 5 splittings on the surface 0.29 eV (31%) too low and the 3 recombinations 0.28 eV (22%) too high. In rev-vdW-DF2, 29 differences between them of over 0.2 eV (0.87 on average) were 58% off, and 86% had the right sign. So rev-vdW-DF2 missed our pass mark (0.2 eV and 25%, with differences under 50% off and 85% right in sign). RPBE met it. Trends between faces are barely tested. No measured case had a halogen, a precursor or a large ligand, or was on Mo or a silicide. In all 26 whole reactions that were checked against tabulated enthalpies (of metal halides, carbonyls and RuO₄), all four methods put the way from the gaseous precursor to the film too far uphill, by a mean 1.6 to 1.9 eV a molecule (47% to 57% of the mean size). Their spread doesn't show this error, and how it's shared among the steps is unknown."], "members": [{"member": "Al₃Ti(110)", "note": "TiF3* has a moment in r²SCAN+rVV10 that differs from rev-vdW-DF2's by over 2 μB, so that energy may include the slab's own magnetism.", "rev-vdW-DF2": 0.82, "r²SCAN+rVV10": 0.96, "optB88-vdW": 0.82, "RPBE": 0.79}, {"member": "γ-TiAl(110)", "note": "TiF3* has a moment, but r²SCAN+rVV10 would make the whole slab a magnet. So that method ran without spin, and its energy includes rev-vdW-DF2's change with spin, of -0.01 eV. TiF3* has a moment in RPBE that differs from rev-vdW-DF2's by over 2 μB, so that energy may include the slab's own magnetism.", "rev-vdW-DF2": 0.81, "r²SCAN+rVV10": 0.94, "optB88-vdW": 0.81, "RPBE": 0.85}], "agreement": {"margin": 0.05, "all methods but RPBE": {"on_each_member's_sign": {"agree": 2, "disagree": 0}, "on_each_pair's_order": {"agree": 0, "disagree": 0, "too_close_to_tell": 1}}, "all methods": {"on_each_member's_sign": {"agree": 2, "disagree": 0}, "on_each_pair's_order": {"agree": 0, "disagree": 0, "too_close_to_tell": 1}}, "r²SCAN+rVV10 against rev-vdW-DF2": {"on_each_member's_sign": {"agree": 2, "disagree": 0}, "on_each_pair's_order": {"agree": 0, "disagree": 0, "too_close_to_tell": 1}, "mean_difference": 0.135, "mean_absolute_difference_as_percent_of_the_mean_size": 16.6, "mean_absolute_difference_in_changes_between_members_as_percent_of_their_mean_size": null}, "optB88-vdW against rev-vdW-DF2": {"on_each_member's_sign": {"agree": 2, "disagree": 0}, "on_each_pair's_order": {"agree": 0, "disagree": 0, "too_close_to_tell": 1}, "mean_difference": 0.0, "mean_absolute_difference_as_percent_of_the_mean_size": 0.0, "mean_absolute_difference_in_changes_between_members_as_percent_of_their_mean_size": null}, "RPBE against rev-vdW-DF2": {"on_each_member's_sign": {"agree": 2, "disagree": 0}, "on_each_pair's_order": {"agree": 0, "disagree": 0, "too_close_to_tell": 1}, "mean_difference": 0.005, "mean_absolute_difference_as_percent_of_the_mean_size": 4.3, "mean_absolute_difference_in_changes_between_members_as_percent_of_their_mean_size": null}}}]}